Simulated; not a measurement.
{"formula": "V2WO8", "space_group": "Cm", "property": "point defect", "of": {"defect": "Mo on V's site", "site": ["V", "2a", 0.3792, 0, 0.2066]}, "method": {"name": "r²SCAN supercell at one k-point, searched from several starting structures in PBEsol, relaxed in VASP, given its energies by single points in our DFT code, corrected for its size, and set against HSE06's band edges", "program": "VASP 6.6.1 for the supercells' structures, with our DFT code for their energies, our DFT code for the band edges and the permittivity, and pydefect 0.10.1 for the correction", "known_error": "Twenty donors' levels were 0.15 eV from measured ones on average, but the seven deeper than 0.1 eV were 0.4 off and the worst 1.4; formation energies were 0.5 eV off for Schottky and Frenkel pairs, nearly all in halides, and a like calculation of neutral oxygen vacancies was 0.8 eV off. All those tests but the oxygen vacancies' had VASP's energies for the supercells, and not our DFT code's. The cells weren't relaxed again in our DFT code, which would usually change the energies only slightly."}, "notes": ["Charges from +1 to −1 were calculated, in a supercell of 99 atoms whose images lie 11.0 Å apart. There, at one mean-value k-point, away from Γ, VASP relaxed eleven defect structures with PBEsol, and then, with r²SCAN, the best at each charge that the defect held. A relaxation stops, often at its first step in the second functional, once it is predicted to gain under 4 meV more in the first or 8 meV in the second, and that gain is counted. One that runs out of steps may have up to 50 meV left. The size correction (after Kumagai and Oba) uses a static permittivity of 6 to 127 by axis. Of two sites it is on the one that is lowest at a charge of +1, by 0.00 eV in PBEsol. Its other charges were started only there, and on another site its levels may differ.", "Only the nearest neighbours are listed, so longer bonds may be left out. In such a compound of V and W, HSE06's gap may be too wide as well as too narrow, and the levels' depths err with it. The edges' error also passes into the formation energies of charged states, and of those with a shallow or localised carrier.", "The remaining notes are on the crystal's structure and ground state.", "The gap in r²SCAN is typically 20 to 30% too narrow, by our tests."], "caution": "Some of these results are doubtful; see the notes after them.", "structure": {"cell": {"a": 18.967, "b": 3.665, "c": 4.107, "beta": 90.12}, "sites": [["V", "2a", 0, 0, 0], ["V", "2a", 0.3792, 0, 0.2066], ["W", "2a", 0.1899, 0, 0.0252], ["O", "2a", 0.0007, 0, 0.6158], ["O", "2a", 0.0908, 0, 0.0978], ["O", "2a", 0.1898, 0, 0.6052], ["O", "2a", 0.2884, 0, 0.1023], ["O", "2a", 0.3777, 0, 0.5907], ["O", "2a", 0.4806, 0, 0.0955], ["O", "2a", 0.6894, 0, 0.1147], ["O", "2a", 0.8981, 0, 0.112]], "relaxed_in": "r²SCAN", "starting_structure": "a calculated one from the Alexandria database"}, "values": {"host_band_gap_eV": 2.67, "stable_charges": [1, 0], "further_charges_may_be_stable": true, "transition_levels": [{"charges": "+1/0", "above_valence_band_eV": null, "below_conduction_band_eV": null}], "formation_energy_with_fermi_level_at_valence_band_top_eV": {"+1": -2.6, "0": null}, "formation_energy_with_fermi_level_in_mid_gap_eV": -1.27, "growth_for_these_energies": {"favours_the_defect": "most", "chemical_potentials_from_elements_at_0_K_eV": {"Mo": -4.08, "V": -5.16}, "in_equilibrium_with": ["the phases into which the crystal would decompose, in its place", "solid V₂O₅ from our own calculations", "solid Mo₉O₂₆ from the Materials Project", "solid V₆O₁₃ from the Materials Project"]}, "unpaired_electrons": {"+1": 0, "0": 1}}, "ground_state": {"method": "r²SCAN", "program": "our DFT code", "energy_above_hull_meV_per_atom": 25, "magnetic_order": "none"}, "notes_on_the_results": {"notes": ["Aligned by the mean electrostatic potential, HSE06's valence-band top lies 0.68 eV below r²SCAN's, and its conduction-band bottom 0.43 eV above r²SCAN's, whose gap is 1.55 eV with the supercell's settings. These values leave out spin–orbit coupling, which hardly changes the ground state's gap. Unless it is said below, a deep level stays put while those edges move, so its depth changes by that edge's shift.", "The formation energies and levels are from single points in our DFT code with r²SCAN, at the same k-point, on the structures that VASP relaxed: the perfect cell's and the defect's at a charge of +1, and also as the trapped electron distorts it. The elements' energies are our DFT code's too, as the chemical potentials are. The structures, the spins and the orbitals that decide which states count are VASP's. So are r²SCAN's own gap and band edges above.", "It isn't known whether the defect can turn negative.", "At a charge of +1, it has 5 O at 1.67 to 2.03 Å, where V had 5 O at 1.58 to 1.98 Å. At a charge of 0 the defect has the localised electron. 41% of its orbital is on one V, with 18% in all on two W and 9% on another V, up to 5.2 Å away. The first V's 6 bonds to O, of 1.60 to 2.47 Å, change by between −0.03 and +0.09 Å.", "These energies put the crystal 25 meV per atom above its competing phases of other formulas, which is within the functional's error, so it is taken as level with them, which narrows the chemical potentials' range or fixes them.", "Where Mo has a partly filled d or f shell, its levels are less sure, since r²SCAN misplaces such a shell. At a charge of −1 the extra electrons spread widely from each of the search's usual starting structures that settled in PBEsol, whose conduction band lies too low. So four distorted starting structures were relaxed again at a k-point where that band lies 0.37 eV higher. None gave a settled structure with those electrons localised in the gap. A DX centre isn't ruled out.", "These further numbers aren't settled. The distortion that traps the electron costs 0.52 eV, so that its light would peak at 2.01 eV.", "At a charge of 0 the electron is loosely trapped. In our tests such ones came out up to 1.1 eV deeper than in HSE06, so that charge's energy and levels aren't settled.", "These numbers aren't settled, and are only for information. With the Fermi level at the valence-band top, the formation energy came out at −0.07 eV at a charge of 0. A localised carrier's energy is from an orbital of the distorted cell without it, and moves with its band edge from r²SCAN to HSE06. Counted from the valence-band top, the runs put the level (+1/0) at 2.53 eV.", "O₂ is taken as no richer than at 1000 K and 1 bar, and all else is at 0 K. With the Fermi level less than 2.60 eV above the valence-band top its energy is below zero, so it would form until it had pushed the Fermi level back."]}, "run_times": {"this_property": ["Our DFT code, r²SCAN single point (11 atoms, 60 k-points): 7 s on 4 vCPUs (AMD EPYC).", "Our DFT code, HSE06 single point with band energies (11 atoms, 64 k-points, bands at 5 k-points): 89 s on 16 vCPUs (AMD EPYC).", "Our DFT code, r²SCAN single point with band energies (11 atoms, 189 k-points, bands at 4 k-points): 16 s on 4 vCPUs (AMD EPYC).", "Our DFT code, r²SCAN DFPT Γ-point phonons, permittivity and Born charges with their ground state (11 atoms, 100 k-points, further k-points of its own for the field's response): 35 s on 16 vCPUs (AMD EPYC).", "Our DFT code, r²SCAN DFPT Γ-point phonons with their ground state (11 atoms, 432 k-points): 59 s on 16 vCPUs (AMD EPYC).", "pydefect, finite-size charge corrections, 17 runs: 2 to 5 s each on 4 vCPUs, summing to 48 s.", "Our DFT code, r²SCAN single point, 3 runs (99 atoms, 1 k-point): from 43 s (charged cell) to 74 s on 4 vCPUs (Intel Xeon), summing to 3.1 min.", "Our DFT code, r²SCAN single point with band energies (11 atoms, 189 k-points, bands at 19 k-points): 20 s on 4 vCPUs (Intel Xeon).", "Its runs, timed or not, include those on the perfect crystal, and any on an element, but not those behind its hull of competing phases."]}}